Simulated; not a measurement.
{"material": "LaRh₃ on 4H-SiC(000-1)", "family": "contacts to silicon carbide", "design": {"semiconductor": "4H-SiC", "face": "(000-1)", "contact": "LaRh3"}, "name": "LaRh₃ on 4H-SiC(000-1)", "semiconductor": "4H-SiC", "semiconductor_face": "(000-1)", "contact": "LaRh3", "contact_structure": "relaxed from COD 1539391", "contact_space_group": "R-3m", "spin": "none, so any magnetic order is left out", "terminating_element": null, "segregated_element": null, "method": "Periodic cells of alternating semiconductor and contact, each with two interfaces and its own orientation of the contact, which takes the strain. The learned potential PET-MAD chose each cell's endings and arrangement. Our DFT code then relaxed all but the semiconductor's middle in r²SCAN (PAW, 480 eV). A barrier joins r²SCAN's Fermi level to the bulk's HSE06 band edges through the electrostatic potential in that middle, with spin–orbit coupling in the valence edge. It is the named face's, and the interface energy is the mean of that face's and the opposite one's. The interface energy is against the bulk semiconductor and the strained contact, whose strain energy is the learned potential's, at the chemical potentials given, which are in the middle of any range that is left free, and against the pure element for any added atoms. That with no reservoir has each cell at the potentials that favour it least, of those that the two crystals allow. A relaxation has settled once its forces are under 0.12 eV/Å and the next step promises under 0.03 eV, or once they are under 0.35 eV/Å and two steps have gained under 0.03 eV.", "check_against_measurements": {"summary": "This method failed its comparison with measurements on such contacts. Against 8 published barriers of cleanly laid or reacted contacts on bare 6H-SiC, it was 0.39 eV off (root mean square), and 0.18 eV too high on average. Seven more, on oxygen-covered 3C-SiC, were 0.71 eV too low. Over all 15, the difference between two contacts was 0.51 eV off, which is worse than the 0.41 eV of predicting none, and had the right sign in only 12 of 23 pairs that differ by 0.2 eV or more. Most compounds, and interface energies, are unchecked. The calculated gaps are 0.11 to 0.14 eV under the measured ones in Hara's thesis (Kyoto University). So these values are this method's, and aren't known to be a real contact's.", "properties": {}}, "notes": ["with one cell, the barrier is that of the arrangement found, and another search could give a different one", "on this polar face the barrier is rough, as the potential's slope in the semiconductor's middle is followed in a straight line to the face", "every interface is clean and at 0 K; the search lets the outer 3 to 4 Å of each crystal mix, which for a reactive metal can take up most or all of the contact, as that may be only 11 Å thick", "the search is short and can miss the lowest arrangement, and the barriers have no image lowering or band bending", "the k-mesh is shifted to leave out the zone's centre, so states at a band's very edge aren't sampled; a negative barrier means that the Fermi level lies in the band, and its size is rough", "VASP supplied the band edges' small steps from the k-mesh to the true extrema, and the spin–orbit shift", "the search could add or remove outer atoms, so the element that meets the contact needn't be the one that usually ends this face"], "electron_barrier_eV": 1.29, "hole_barrier_eV": 1.84, "hse06_band_gap_eV": 3.14, "interface_energy_J_per_m2": 0.41, "interface_energy_with_no_reservoir_J_per_m2": 0.87, "values_are": "means over the cells", "cells_without_a_result": 0, "barrier_standard_error_eV": 0.27, "barrier_standard_error_is": "from the 0.27 eV by which such a contact's cells usually scatter", "chemical_potentials_against_the_elements_eV": {"Si": -0.36, "C": -0.36, "La": -1.1, "Rh": -0.37}, "cells": [{"contact_face": "(0001)", "contact_strains_percent": [0.2, 0.2], "area_angstrom2": 24.6, "formula": "C27La5Rh15Si31", "electron_barrier_eV": 1.29, "hole_barrier_eV": 1.84, "interface_energy_J_per_m2": 0.41, "rough_electron_barrier_at_the_opposite_face_eV": 1.73, "k_mesh": [6, 6, 1], "largest_force_eV_per_angstrom": 0.073, "relaxation_settled": true, "thickest_mixed_layer_angstrom": 0.0, "contact_atoms": 20, "contact_atoms_over_3.6_angstrom_from_the_semiconductors": 11, "structure_from_the_learned_potential": {"lattice_angstrom": [[4.614, 2.664, 0.0], [-4.614, 2.664, 0.0], [-0.085, 0.344, 39.623]], "species": ["La", "Rh", "La", "Rh", "Si", "Rh", "Si", "Si", "Si", "C", "C", "C", "Si", "Si", "Si", "C", "C", "C", "Si", "Si", "Si", "C", "C", "C", "Si", "Si", "Si", "C", "C", "C", "Si", "Si", "Si", "C", "C", "C", "Si", "Si", "Si", "C", "C", "C", "Si", "Si", "Si", "C", "C", "C", "Si", "Si", "Si", "C", "C", "C", "Si", "Si", "Si", "C", "C", "C", "Si", "Si", "Si", "Rh", "Rh", "Rh", "La", "Rh", "La", "Rh", "Rh", "Rh", "Rh", "La", "Rh", "Rh", "Rh", "Rh"], "cartesian_positions_angstrom": [[-1.443, 4.074, -15.632], [1.634, 4.132, -14.673], [0.037, 1.368, -14.075], [2.35, 2.369, -12.688], [-2.385, 2.608, -12.644], [0.202, 3.99, -12.225], [1.576, 2.642, -10.458], [-1.562, 2.652, -10.394], [-4.616, 2.677, -10.357], [0.001, 3.527, -9.805], [3.079, 3.553, -9.758], [-3.085, 3.555, -9.743], [0.003, 3.554, -7.885], [3.075, 3.556, -7.865], [-3.077, 3.559, -7.862], [1.534, 4.44, -7.256], [-1.534, 4.441, -7.258], [-0.003, 1.783, -7.253], [-0.001, 1.78, -5.353], [1.536, 4.44, -5.354], [-1.535, 4.441, -5.354], [1.538, 0.889, -4.726], [-1.538, 0.89, -4.726], [-0.0, 3.553, -4.722], [1.538, 0.888, -2.832], [-1.538, 0.888, -2.832], [0.0, 3.552, -2.832], [-1.538, 2.664, -2.209], [0.0, 0.0, -2.209], [1.538, 2.664, -2.209], [-1.538, 2.664, -0.315], [0.0, 0.0, -0.315], [1.538, 2.664, -0.315], [1.538, 0.888, 0.315], [-1.538, 0.888, 0.315], [0.0, 3.552, 0.315], [1.538, 0.888, 2.203], [-1.538, 0.888, 2.203], [0.0, 3.552, 2.203], [0.0, 1.776, 2.826], [1.538, 4.44, 2.826], [-1.538, 4.44, 2.826], [-0.0, 1.775, 4.721], [1.538, 4.438, 4.72], [-1.538, 4.439, 4.721], [1.537, 0.886, 5.354], [-1.538, 0.887, 5.356], [-0.0, 3.551, 5.354], [0.001, 3.55, 7.239], [-1.539, 0.887, 7.241], [1.537, 0.885, 7.24], [1.537, 2.658, 7.87], [-1.535, 2.664, 7.87], [-0.003, -0.001, 7.87], [1.538, 2.654, 9.762], [-0.005, -0.0, 9.763], [-1.532, 2.663, 9.763], [-3.076, 3.54, 10.389], [-1.545, 0.888, 10.391], [0.007, 3.552, 10.39], [2.765, 3.708, 12.256], [-3.06, 3.203, 12.257], [0.29, 3.738, 12.257], [1.516, 2.218, 13.747], [-0.376, 0.23, 13.748], [-1.147, 2.863, 13.75], [-3.081, 1.774, 15.488], [-0.003, 1.769, 16.037], [3.07, 1.774, 16.89], [-1.54, 1.774, 18.317], [0.764, 3.107, 18.317], [0.764, 0.445, 18.325], [-3.072, 1.769, 20.469], [3.07, 1.772, 20.454], [-0.011, 1.78, 20.486], [0.768, 0.44, 22.621], [0.766, 3.098, 22.628], [-1.546, 1.761, 22.643]]}, "structure_relaxed_in_r2scan": {"lattice_angstrom": [[4.614, 2.664, 0.0], [-4.614, 2.664, 0.0], [-0.244, -0.013, 39.769]], "species": ["La", "Rh", "La", "Rh", "Si", "Rh", "Si", "Si", "Si", "C", "C", "C", "Si", "Si", "Si", "C", "C", "C", "Si", "Si", "Si", "C", "C", "C", "Si", "Si", "Si", "C", "C", "C", "Si", "Si", "Si", "C", "C", "C", "Si", "Si", "Si", "C", "C", "C", "Si", "Si", "Si", "C", "C", "C", "Si", "Si", "Si", "C", "C", "C", "Si", "Si", "Si", "C", "C", "C", "Si", "Si", "Si", "Rh", "Rh", "Rh", "La", "Rh", "La", "Rh", "Rh", "Rh", "Rh", "La", "Rh", "Rh", "Rh", "Rh"], "cartesian_positions_angstrom": [[-1.257, 4.482, -15.643], [1.984, 4.539, -14.791], [0.229, 1.788, -14.145], [2.289, 2.85, -12.622], [-2.201, 3.056, -12.643], [0.186, 4.632, -12.708], [1.532, 2.587, -10.417], [-1.577, 2.591, -10.38], [-4.646, 2.581, -10.43], [-0.02, 3.467, -9.781], [3.063, 3.486, -9.755], [-3.117, 3.484, -9.747], [-0.013, 3.497, -7.88], [3.064, 3.503, -7.869], [-3.099, 3.503, -7.869], [1.522, 4.391, -7.246], [-1.551, 4.391, -7.25], [-0.016, 1.731, -7.237], [-0.008, 1.751, -5.35], [1.529, 4.413, -5.354], [-1.545, 4.413, -5.355], [1.532, 0.866, -4.719], [-1.545, 0.865, -4.718], [-0.007, 3.53, -4.717], [1.538, 0.888, -2.832], [-1.538, 0.888, -2.832], [0.0, 3.552, -2.832], [-1.538, 2.664, -2.209], [0.0, 0.0, -2.209], [1.538, 2.664, -2.209], [-1.538, 2.664, -0.315], [0.0, 0.0, -0.315], [1.538, 2.664, -0.315], [1.538, 0.888, 0.315], [-1.538, 0.888, 0.315], [0.0, 3.552, 0.315], [1.538, 0.888, 2.203], [-1.538, 0.888, 2.203], [0.0, 3.552, 2.203], [0.0, 1.776, 2.826], [1.538, 4.44, 2.826], [-1.538, 4.44, 2.826], [-0.0, 1.776, 4.72], [1.537, 4.44, 4.719], [-1.538, 4.44, 4.72], [1.538, 0.888, 5.352], [-1.539, 0.889, 5.352], [0.0, 3.553, 5.352], [0.0, 3.554, 7.239], [-1.54, 0.89, 7.239], [1.537, 0.889, 7.239], [1.537, 2.662, 7.864], [-1.536, 2.667, 7.865], [-0.004, 0.004, 7.865], [1.536, 2.66, 9.758], [-0.005, 0.006, 9.759], [-1.534, 2.669, 9.759], [-3.076, 3.544, 10.388], [-1.55, 0.895, 10.386], [0.008, 3.561, 10.385], [2.76, 3.709, 12.252], [-3.058, 3.203, 12.255], [0.291, 3.748, 12.25], [1.506, 2.212, 13.729], [-0.39, 0.246, 13.727], [-1.138, 2.881, 13.722], [-3.066, 1.768, 15.502], [-0.026, 1.763, 16.057], [3.088, 1.775, 16.858], [-1.499, 1.781, 18.433], [0.792, 3.112, 18.322], [0.797, 0.46, 18.334], [-3.183, 1.771, 20.481], [3.11, 1.785, 20.494], [0.176, 1.803, 20.542], [0.81, 0.468, 22.68], [0.802, 3.142, 22.722], [-1.52, 1.791, 22.568]]}}], "notes_on_the_results": {"notes": ["the search could add or remove atoms at the chemical potentials given, as if from a reservoir, and the interface energy includes what that gained; had the two crystals been their only source, with pure elements left over, the same cells would give 0.87 J/m², or less if those elements reacted in turn"]}, "run_times": ["structure search with the learned potential PET-MAD (78 atoms): 655 s on 16 vCPUs (AMD EPYC).", "r²SCAN relaxation in our DFT code (78 atoms): 154 s on 16 vCPUs (Intel Xeon).", "r²SCAN single point in our DFT code (78 atoms): 196 s on 16 vCPUs (AMD EPYC)."]}